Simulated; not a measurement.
{"formula": "Cu2CdGeTeSe3", "space_group": "Cm", "property": "point defect", "of": {"defect": "Se vacancy", "site": ["Se", "4b", 0.3545, 0.2704, 0.2157]}, "method": {"name": "DD-RSH-CAM supercell at one k-point, with the atoms held where r²SCAN+rVV10 left them after a search in PBEsol, and corrected for its size", "program": "VASP 6.6.1, with our DFT code for the band gap and the permittivities, and pydefect 0.10.1 for the correction", "known_error": "Seven anion vacancies' levels were 0.2 eV from measured ones on average."}, "notes": ["Those differ slightly, which adds to the error of any difference between the runs, and can by itself fail a check.", "The remaining notes are on the crystal's structure and ground state.", "The ground state's two gaps alone don't show whether spin–orbit coupling has inverted the bands.", "r²SCAN+rVV10 puts Cu's and Ag's filled d levels too high, so such a compound's gap is typically 0.6 to 1.1 eV too narrow, and can close."], "caution": "Some of these results are doubtful; see the notes after them.", "values": {"host_band_gap_eV": 1.06, "stable_charges": [0], "further_charges_may_be_stable": true, "transition_levels": []}, "structure": {"cell": {"a": 8.29, "b": 8.259, "c": 6.937, "beta": 125.91}, "sites": [["Cu", "4b", 0, 0.2365, 0], ["Cd", "2a", 0.4921, 0, 0.4749], ["Ge", "2a", 0.978, 0, 0.4824], ["Te", "2a", 0.3632, 0, 0.7678], ["Se", "2a", 0.8868, 0, 0.7536], ["Se", "4b", 0.3545, 0.2704, 0.2157]], "relaxed_in": "r²SCAN+rVV10", "starting_structure": "a calculated one from the Open Quantum Materials Database"}, "ground_state": {"method": "r²SCAN+rVV10", "program": "our DFT code", "energy_above_hull_meV_per_atom": 17, "magnetic_order": "none"}, "notes_on_the_results": {"notes": ["Charges from +2 to 0 were calculated, in a supercell of 48 atoms whose images lie 10.8 Å apart. There, at one mean-value k-point, away from Γ, VASP relaxed seven defect structures with PBEsol, and then, with r²SCAN+rVV10, the best at each charge that the defect held. A relaxation stops, often at its first step in the second functional, once it is predicted to gain under 4 meV more in the first or 8 meV in the second, and that gain is counted. One that runs out of steps may have up to 50 meV left. The size correction (after Kumagai and Oba) uses a static permittivity of 12.7 to 13.5 by axis, from our DFT code's perturbation theory with r²SCAN. That functional gives this crystal a direct gap of only 0.16 eV, so the permittivity is a rough one, from a coarse k-mesh that avoids the points of high symmetry. Of two sites it is on the one that is lowest at a charge of +2, by 0.06 eV in PBEsol. Its other charges were started only there, and on another site its levels may differ.", "VASP then ran DD-RSH-CAM on one of the defect's structures and on the perfect cell, with the atoms held. Those are the states that were stable in r²SCAN or might become so, and the hybrid hasn't tested any other charge. The valence-band top is the perfect cell's highest level, moved by r²SCAN's step from its k-point to the true top, and the gap of 1.1 eV is DD-RSH-CAM's by our DFT code. These values leave out spin–orbit coupling, which narrows the ground state's gap by 0.07 eV. DD-RSH-CAM's share of exact exchange falls from 100% at short range to 8% at long range, which is the inverse of the crystal's electronic permittivity, and is half way between at 0.4 Å. In our tests DD-RSH-CAM gives Cu₂O its measured gap, but makes those of CuCl, CuBr and CuI 0.5 to 0.8 eV too wide.", "The defect is neutral at every Fermi level, with no level found in the gap. No positive state was found to be stable in the gap. No negative state was found to be stable in the gap.", "Counting from the valence-band top, the study from r²SCAN+rVV10's energies, in HSE06's gap of 0.8 eV, has no level in the gap.", "At a charge of 0, its 2 nearest Cu (at first 2.41 Å away) move about 0.65 Å outwards, its nearest Ge (at first 2.42 Å away) moves about 0.5 Å inwards, and its nearest Cd (at first 2.67 Å away) moves about 0.5 Å outwards.", "No run was made at a negative charge, since the search stops where PBEsol shows no level of the defect's own for more electrons, so such a state isn't ruled out."]}, "run_times": {"this_property": ["Our DFT code, r²SCAN DFPT permittivity and Born charges with their ground state (8 atoms, 200 k-points, 847-point k-mesh for the density and further k-points of its own for the field's response): 3.9 min on 16 vCPUs (AMD EPYC).", "Our DFT code, RPA@r²SCAN dielectric matrix at one q-point with its ground state (8 atoms, 4 k-points, 802 empty bands, 150 eV screening cutoff): 40 s on 16 vCPUs (AMD EPYC).", "Our DFT code, DD-RSH-CAM single point (8 atoms, 75 k-points): 2.6 min on 16 vCPUs (AMD EPYC).", "Our DFT code, DD-RSH-CAM's screened stand-in single point with band energies (8 atoms, 75 k-points, bands at 3 k-points): 2.3 min on 16 vCPUs (AMD EPYC).", "Our DFT code, r²SCAN single point, 2 runs (8 atoms): 12 s (60 k-points) and 26 s (200 k-points) on 4 vCPUs (AMD EPYC).", "Our DFT code, r²SCAN single point with band energies (8 atoms, 128 k-points, bands at 172 k-points): 19 s on 16 vCPUs (AMD EPYC).", "Our DFT code, r²SCAN single point with band energies (8 atoms, 128 k-points, bands at 15 k-points): 20 s on 4 vCPUs (AMD EPYC).", "Our DFT code, HSE06 single point with band energies, 2 runs (8 atoms, 75 k-points): 2.6 min (bands at 5 k-points) and 2.8 min (bands at 3 k-points) on 16 vCPUs (AMD EPYC).", "Our DFT code, HSE06 single point (8 atoms, 75 k-points): 73 s on 16 vCPUs (AMD EPYC).", "Our DFT code, r²SCAN single point with band energies (8 atoms, 100 k-points, bands at 4 k-points): 16 s on 4 vCPUs (AMD EPYC).", "Our DFT code, r²SCAN DFPT permittivity and Born charges with their ground state (8 atoms, 45 k-points): 3.2 min on 16 vCPUs (AMD EPYC).", "Our DFT code, r²SCAN DFPT Γ-point phonons with their ground state (8 atoms, 45 k-points): 16 min on 16 vCPUs (AMD EPYC).", "pydefect, finite-size charge corrections, 4 runs: 2 to 3 s each on 4 vCPUs (AMD EPYC), summing to 9 s.", "Its runs, timed or not, include those on the perfect crystal, and the semilocal search for the defect's structures."]}}